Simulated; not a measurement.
{"formula": "Cs2Ni(SO4)2·6H2O", "space_group": "P2_1/c", "property": "band gap", "method": {"name": "HSE06, without phonons or spin–orbit coupling", "program": "dft", "known_error": "In our tests on 44 magnetic insulators of 3d metals, HSE06 missed the measured gap, mostly an edge of absorption, by 0.7 eV on average, and was usually too wide."}, "notes": ["The least direct gap is taken within one spin.", "Excitations within a partly filled d shell can absorb light far below this gap.", "Coordinates of k are in the reciprocal axes of the conventional cell.", "The remaining notes are on the crystal's structure and ground state.", "r²SCAN+U can choose the wrong magnetic order, or give one to a crystal that really has none."], "caution": "The crystal's structure or ground state is in some doubt; see the notes after the results.", "values": {"band_gap_eV": 6.36, "gap_type": "between opposite spins", "valence_top_at": "zone-boundary point k = (0.5, 0, 0)", "conduction_bottom_at": "Γ", "least_direct_gap_eV": 6.48, "least_direct_gap_at": "Γ", "sizes_of_the_largest_moments_within_atomic_spheres_μB": {"Ni": 1.75}}, "structure": {"cell": {"a": 6.362, "b": 12.742, "c": 9.227, "beta": 106.95}, "sites": [["Cs", "4e", 0.3545, 0.1452, 0.6304], ["Ni", "2a", 0, 0, 0], ["H", "4e", 0.015, 0.681, 0.6491], ["H", "4e", 0.0735, 0.5942, 0.7744], ["H", "4e", 0.0845, 0.1282, 0.2347], ["H", "4e", 0.3145, 0.0976, 0.2079], ["H", "4e", 0.3078, 0.6384, 0.5234], ["H", "4e", 0.333, 0.5581, 0.404], ["S", "4e", 0.2588, 0.6456, 0.1037], ["O", "4e", 0.0122, 0.1071, 0.8313], ["O", "4e", 0.0586, 0.6825, 0.1412], ["O", "4e", 0.158, 0.1112, 0.158], ["O", "4e", 0.1978, 0.5782, 0.9675], ["O", "4e", 0.2942, 0.563, 0.499], ["O", "4e", 0.3864, 0.7374, 0.0786], ["O", "4e", 0.3984, 0.5836, 0.2331]], "relaxed_in": "r²SCAN+U (U = 2.4 eV on Ni)", "starting_structure": "a measured one from the Crystallography Open Database"}, "ground_state": {"method": "r²SCAN+U", "program": "dft", "energy_above_hull_meV_per_atom": 0, "band_gap_eV": 4.98, "magnetic_order": "ferromagnetic", "kind_of_order_is_decided_in_this_method": false}, "notes_on_the_results": {"notes": ["The valence top is in the majority spin, and the conduction bottom in the other.", "The remaining notes are on the crystal's structure and ground state.", "The magnetic order is undecided, since the lowest states are too close to rank with confidence."]}, "run_times": {"this_property": ["HSE06 single point with band energies (62 atoms, 8 k-points, bands at 5 k-points, spin-polarised): 56 s on 32 vCPUs (AMD EPYC)."]}}